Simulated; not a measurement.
{"formula": "MgMnTi2O6", "space_group": "R3", "property": "refractive index and optical absorption", "method": {"name": "r²SCAN+U by independent particles, moved to HSE06's gap, without excitons, local fields, phonons or spin–orbit coupling", "program": "dft", "known_error": "We have no test on magnets, and in our tests on 54 other crystals with direct gaps over 1.2 eV, it missed the refractive index measured below the gap by 3% on average."}, "notes": ["In a magnet one shift for all transitions is crude, and those within an ion's own shell, which colour many such crystals, are missing.", "The onsets share the error of HSE06's gap. In our tests on 44 magnetic insulators of 3d metals, HSE06 missed the measured gap, mostly an edge of absorption, by 0.7 eV on average, and was usually too wide.", "The remaining notes are on the crystal's structure and ground state.", "In our tests on oxides of divalent Mn or Ni, the gap in r²SCAN with a U was mostly too narrow, by up to 1.8 eV.", "r²SCAN+U can choose the wrong magnetic order, or give one to a crystal that really has none."], "caution": "Some of these results are doubtful; see the notes after them.", "structure": {"cell": {"a": 5.108, "c": 14.042}, "sites": [["Mg", "3a", 0, 0, 0], ["Mn", "3a", 0, 0, 0.2847], ["Ti", "3a", 0, 0, 0.4978], ["Ti", "3a", 0, 0, 0.7901], ["O", "9b", 0.0157, 0.6499, 0.067], ["O", "9b", 0.0511, 0.3511, 0.5579]], "relaxed_in": "r²SCAN+U (U = 1.7 eV on Mn and 1.4 eV on Ti)", "starting_structure": "a calculated one from the Materials Project"}, "values": {"refractive_index_at_long_wavelengths": 2.16, "electronic_permittivity": 4.68, "refractive_index_at_589_nm": 2.25, "refractive_index_at_589_nm_by_polarisation": {"across c": 2.3, "along c": 2.14}, "birefringence_at_long_wavelengths": 0.141, "birefringence_at_589_nm": 0.158, "abbe_number": 18, "onset_of_direct_absorption_at_1_per_μm_eV": 3.54, "onset_above_band_gap_eV": 0.03, "onset_of_direct_absorption_at_10_per_μm_eV": 3.69, "direct_absorption_at_589_nm_per_μm": 0, "efficiency_of_an_ideal_solar_cell_0.5_μm_thick_by_direct_absorption_percent": 1.1}, "ground_state": {"method": "r²SCAN+U", "program": "dft", "energy_above_hull_meV_per_atom": 3, "magnetic_order": "antiferromagnetic"}, "notes_on_the_results": {"notes": ["Every transition is moved up by 0.96 eV, which makes the least direct gap 3.54 eV, as in HSE06. The band gap in HSE06 is 3.51 eV, and without phonons nothing is absorbed between the two.", "The transition across r²SCAN+U's least direct gap is weak: its Kane energy 2|p|²/m is 0.16 eV, as a mean over polarisations (0.15 across c and 0.18 along c). That is summed over the 2 transitions within about 0.03 eV of the lowest. No transition at that point up to 3.0 eV higher has a mean Kane energy of 1 eV.", "The polarisations' onsets lie close together: their spread, from where one reaches 1 per μm to where all do, is 0.02 eV.", "Up to 11 eV, the mean ε₂, smoothed, has peaks of 2.8 at 4.2 eV, 6.1 at 6.2 eV and 7.7 at 8.8 eV.", "The order of its spins splits polarisations that the given structure makes alike, so the spread of the onsets is unsure, and the birefringence may owe something to that order."]}, "run_times": {"this_property": ["HSE06 single point with band energies (20 atoms, 32 k-points, bands at 4 k-points, spin-polarised): 52 s on 16 vCPUs (AMD EPYC).", "r²SCAN+U single point with independent-particle optics, 2 runs (20 atoms, 216 k-points, spin-polarised): 2.0 min (1 k-point for the optics, 60 empty bands) and 27 min (81 empty bands) on 16 vCPUs (AMD EPYC).", "Together these used 8.0 vCPU-hours."]}}